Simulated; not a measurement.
{"formula": "La2IrAgAl", "space_group": "P2_1/m", "property": "relaxed structure and formation energy", "method": {"name": "r²SCAN", "program": "dft", "known_error": "On alloys and other crystals with few anions or none in our tests, it missed measured formation enthalpies by 0.05 eV per atom and volumes by 1.5% on average. Its competing phases and elements may have used any of our builds. Put on one zero, their energies agreed within 0.13 meV per atom in nine of ten, but about one magnetic run in fifty ended in another state."}, "notes": ["A learned potential took the relaxation's first steps, and DFT finished it. No distortion of lower symmetry was looked for, except any that an order of spins or orbitals brings, so the crystal may be unstable against one.", "The values with spin–orbit coupling rest on a further run, with no atom moved. All the others leave it out.", "The hull is built from a list of measured and predicted phases of these elements, in the same method. Most of those were relaxed by a learned potential and then loosely by DFT, which in a few left the potential's cell as it was.", "In our tests the cohesive energies of 22 transition metals missed by 0.4 eV per atom on average, and a compound carries its elements' errors in proportion.", "The states at the Fermi level are averaged over about 0.1 eV.", "A label such as La1 counts that element's sites, in the structure's order.", "The formation energy is relative to double hcp La, fcc Ir, fcc Ag and fcc Al.", "Our list of phases has no other structure of this formula, so none was compared."], "structure": {"cell": {"a": 7.658, "b": 4.477, "c": 7.74, "beta": 110.65}, "sites": [["La", "2e", 0.1141, 0.25, 0.3437], ["La", "2e", 0.2815, 0.25, 0.9606], ["Ir", "2e", 0.868, 0.25, 0.8919], ["Ag", "2e", 0.652, 0.25, 0.3471], ["Al", "2e", 0.5493, 0.25, 0.6559]], "relaxed_in": "r²SCAN", "before_relaxation": {"source": "a calculated one from the Alexandria database", "space_group": "P2_1/m", "cell": {"a": 7.669, "b": 4.477, "c": 7.772, "beta": 110.38}, "sites": [["La", "2e", 0.1149, 0.25, 0.3447], ["La", "2e", 0.2821, 0.25, 0.9602], ["Ir", "2e", 0.8692, 0.25, 0.8938], ["Ag", "2e", 0.654, 0.25, 0.3455], ["Al", "2e", 0.55, 0.25, 0.6571]]}}, "values": {"formation_energy_eV_per_atom": -0.585, "energy_above_hull_meV_per_atom": 64, "cohesive_energy_eV_per_atom": 4.87, "band_gap_eV": 0.0, "states_at_fermi_level_per_eV_per_atom": 0.74, "unenhanced_sommerfeld_coefficient_mJ_per_K2_per_mol_of_atoms": 1.74, "density_g_per_cm3": 8.09, "volume_Å3_per_atom": 24.83, "magnetic_order": "none", "formation_energy_with_spin_orbit_eV_per_atom": -0.579, "band_gap_with_spin_orbit_eV": 0.0, "states_at_fermi_level_with_spin_orbit_per_eV_per_atom": 0.71, "dimensions_of_bonding": 3, "is_polar": false, "nearest_neighbours_Å": {"Ir–Al": 2.48, "Ag–Al": 2.71, "La–Ir": 2.92}, "neighbours": {"La1": "3 Ir (2 at 2.92 and 1 at 3.34 Å, the nearest two 100° apart), 3 Ag (2 at 3.31 and 1 at 3.55 Å), 3 Al (1 at 3.36 and 2 at 3.41 Å) and 3 La (1 at 3.62 and 2 at 3.83 Å)", "La2": "3 Ir (2 at 2.92 and 1 at 3.02 Å), 3 Ag (1 at 3.32 and 2 at 3.43 Å), 3 Al (2 at 3.58 and 1 at 3.63 Å) and 5 La (1 at 3.62, 2 at 3.83 and 2 at 3.89 Å)", "Ir": "1 Al at 2.48 Å, 6 La (4 at 2.92, 1 at 3.02 and 1 at 3.34 Å) and 2 Ir at 3.08 Å", "Ag": "3 Al (2 at 2.71 and 1 at 2.77 Å) and 6 La at 3.31 to 3.55 Å", "Al": "1 Ir at 2.48 Å, 3 Ag (2 at 2.71 and 1 at 2.77 Å), 2 Al at 3.18 Å and 6 La at 3.36 to 3.63 Å [distorted cuboctahedron]"}, "shortest_distances_of_other_pairs_Å": {"Ir–Ag": 3.95}, "lowest_mixture_of_other_formulas": [{"formula": "La5Ir3Al2", "space_group": "I2_13", "share_of_atoms": 0.5, "formation_energy_eV_per_atom": -0.77, "structure_is_by_analogy": true}, {"formula": "LaAg2", "space_group": "Imma", "share_of_atoms": 0.3, "formation_energy_eV_per_atom": -0.3, "structure_is_from": "the Materials Project"}, {"formula": "LaIrAl2", "space_group": "Cmcm", "share_of_atoms": 0.2, "formation_energy_eV_per_atom": -0.871, "structure_is_by_analogy": true}], "energy_above_that_mixture_meV_per_atom": 64}, "notes_on_the_results": {"notes": ["No lower state came from starting with parallel or opposed spins."]}, "run_times": {"relaxation_and_ground_state": ["The learned potential PET-MAD, first guess at the structure, which DFT may not use (10 atoms): 18 s on 4 vCPUs (AMD EPYC).", "r²SCAN single point, 3 runs (10 atoms): from 14 s (36 k-points, spin-polarised) to 21 s (140 k-points, light settings) on 4 vCPUs (AMD EPYC), summing to 52 s.", "r²SCAN single point, 9 runs: from 6 s (10 atoms, 140 k-points, spin-polarised, light settings) to 31 s (20 atoms, 4×4×4 k-mesh, spin-polarised, light settings) on 16 vCPUs (AMD EPYC), summing to 2.3 min.", "r²SCAN relaxation (10 atoms, 144 k-points, 7 steps): 17 s on 16 vCPUs (AMD EPYC).", "r²SCAN single point with band energies (10 atoms, 200 k-points, bands at 265 k-points): 16 s on 16 vCPUs (AMD EPYC).", "r²SCAN single point with density of states (10 atoms, 80 k-points, 640-point k-mesh for the density of states): 12 s on 16 vCPUs (AMD EPYC).", "r²SCAN+SOC single point with density of states (10 atoms, 80 k-points, 640-point k-mesh for the density of states): 61 s on 16 vCPUs (AMD EPYC).", "Together these used 70 vCPU-minutes."]}}